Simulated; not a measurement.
{"formula": "CaZr2IrO8", "space_group": "Cmmm", "property": "magnetic ordering temperature, exchange couplings and magnons", "method": {"name": "r²SCAN linear response, with a classical Monte Carlo", "program": "The DFT code and UppASD 6.0.2", "known_error": "On insulators it came within a fifth of the measured ordering temperature for 10 of 16 in our first test, but within a quarter for only 3 of 11 in a second, where it gave 0.5 to 5 times the measured one."}, "notes": ["The spins are turned slightly, with all the electrons free to relax, and the energy is mapped on E = −Σ J e·e over pairs of unit vectors, so a positive J favours parallel spins.", "The magnons are from linear spin-wave theory without anisotropy.", "The response is on a k-mesh of 125 points, with 252 empty bands and a smearing of 0.05 eV.", "Moments on 4d and 5d elements, here Ir, often shrink when they're turned far, which this model leaves out. Of the insulators on which we first tested this response against measurement, only one had such spins.", "The Curie–Weiss temperature is much rougher than an ordering temperature, and can have the wrong sign where couplings compete.", "A coupling's neighbours are the number of such pairs that an atom of its first site has, on average.", "With the same couplings, quantum spins S would have mean-field and Curie–Weiss temperatures (S + 1)/S times as large as these classical ones.", "An element's sites are numbered as they come in the structure.", "The values leave out spin–orbit coupling.", "The remaining notes are on the crystal's structure and ground state.", "The magnetic orders were compared without spin–orbit coupling, which is strong on Ir, and can change which is lowest.", "r²SCAN can choose the wrong magnetic order, or give one to a crystal that really has none."], "caution": "The crystal's structure or ground state is in some doubt; see the notes after the results.", "structure": {"cell": {"a": 6.794, "b": 6.878, "c": 6.548}, "sites": [["Ca", "2a", 0, 0, 0], ["Zr", "4l", 0, 0.5, 0.2457], ["Ir", "2d", 0, 0, 0.5], ["O", "4i", 0, 0.3191, 0], ["O", "4j", 0, 0.2862, 0.5], ["O", "8o", 0.1967, 0, 0.2919]], "relaxed_in": "r²SCAN", "starting_structure": "a calculated one from the Alexandria database"}, "values": {"neel_temperature_K": 175, "mean_field_temperature_K": 290, "curie_weiss_temperature_K": -298, "model_keeps_the_order": true, "magnon_bandwidth_meV": 60, "fastest_magnon_speed_km_per_s": 31, "slowest_magnon_speed_km_per_s": 11, "mean_spins_with_what_they_induce_μB": {"Ir": 2.65}, "chief_couplings": [{"pair": "Ir–Ir", "distance_Å": 4.83, "neighbours": 4, "spins": "opposed", "J_meV": -18.2}, {"pair": "Ir–Ir", "distance_Å": 6.55, "neighbours": 2, "spins": "opposed", "J_meV": -1.1}, {"pair": "Ir–Ir", "distance_Å": 6.79, "neighbours": 2, "spins": "parallel", "J_meV": -1.5}]}, "ground_state": {"method": "r²SCAN", "program": "dft", "energy_above_hull_meV_per_atom": 94, "magnetic_order": "antiferromagnetic"}, "notes_on_the_results": {"notes": ["In this calculation it is an insulator. The moment on O3 (0.18 μB) counts as induced, and not as a spin.", "All of one atom's couplings add up to: Ir +75.0 meV. In such a sum each counts as positive where it favours this order. The model fades them out between 7 and 14 Å, and each sum is of the faded ones, though the chief couplings are given whole. In the model, parallel spins lie 76 meV per spin above this order, with the structure held.", "In the model this order is stable against every small turn, so no spiral, canting or other order lies lower.", "The remaining notes are on the crystal's structure and ground state.", "Without a U, the gap in r²SCAN of a compound with moments on an open d shell can be several times too narrow."]}, "run_times": {"this_property": ["r²SCAN single point (24 atoms, 48 k-points, spin-polarised, light settings): 15 s on 4 vCPUs (AMD EPYC).", "r²SCAN single point with exchange couplings (24 atoms, 5×5×5 k-mesh, spin-polarised): 4.9 min on 16 vCPUs (AMD EPYC).", "UppASD, classical Heisenberg Monte Carlo temperature scan with the model's ground state and spin waves (2 spins and 76 couplings per cell, supercells of some thousands of spins): 35 s on 16 vCPUs (AMD EPYC).", "Together these used 88 vCPU-minutes."]}}